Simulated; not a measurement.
{"formula": "Tb2Co7B3", "space_group": "P6/mmm", "property": "plasma frequency and Fermi velocity", "method": {"name": "r²SCAN", "program": "Our DFT code and BoltzTraP2 26.3.1", "known_error": "In our tests on 28 metals, its plasma frequencies missed the measured ones by 13% in the median and were mostly too high, most of all in the magnets Fe and FeSn, at 1.7 and 2.6 times the measured."}, "notes": ["BoltzTraP2 interpolated the bands from 2376 irreducible k-points. The sums over the Fermi surface are at 300 K, without spin–orbit coupling. The plasma frequency is Drude's, unscreened. All electrons are taken to have one mean free path λ, which isn't calculated. Correlations that make electrons heavier are left out.", "These are the figures of the magnetic order that is given, and can change much with that order.", "The remaining notes are on the crystal's structure and ground state.", "Tb is calculated as trivalent, with its 4f electrons held in the core, so their moment and levels are left out. Its PAW file is pslibrary's, regenerated with an added f projector that was set by agreement with VASP.", "r²SCAN puts the magnetic metals Cr, Fe and Co too low in energy beside many of their compounds, so one that has been made can seem unstable, most of all where that element is among its competing phases.", "r²SCAN can give a metal moments that are too large, or that the real one lacks, and can choose the wrong order."], "caution": "The crystal's structure or ground state is in some doubt; see the notes after the results.", "values": {"plasma_frequency_eV": 2.11, "rms_fermi_velocity_1e5_m_per_s": 2.27, "resistivity_times_mean_free_path_1e-16_ohm_m2": 28.6, "lowest_plasma_frequency_eV": 1.84, "highest_plasma_frequency_eV": 2.57, "resistivity_times_mean_free_path_along_best_axis_1e-16_ohm_m2": 24.7, "resistivity_times_mean_free_path_along_worst_axis_1e-16_ohm_m2": 31.1, "spin_polarisation_of_current_percent": 23}, "structure": {"cell": {"a": 5.035, "c": 12.601}, "sites": [["Tb", "1a", 0, 0, 0], ["Tb", "1b", 0, 0, 0.5], ["Tb", "2e", 0, 0, 0.2642], ["Co", "2c", "1/3", "2/3", 0], ["Co", "6i", 0.5, 0, 0.1537], ["Co", "6i", 0.5, 0, 0.3852], ["B", "2d", "1/3", "2/3", 0.5], ["B", "4h", "1/3", "2/3", 0.2708]], "relaxed_in": "r²SCAN", "starting_structure": "a calculated one from the Materials Project"}, "ground_state": {"method": "r²SCAN", "program": "our DFT code", "energy_above_hull_meV_per_atom": 36, "magnetic_order_without_4f_moments": "ferromagnetic", "kind_of_order_is_decided_in_this_method": false}, "notes_on_the_results": {"notes": ["The plasma frequency is 1.84 eV in the ab plane and 2.57 along c, with a root mean square of 2.11.", "The resistivity times λ is 31.1 × 10⁻¹⁶ Ω m² in the ab plane and 24.7 along c, with a harmonic mean of 28.6.", "The mean plasma frequency is 1.66 eV for the majority spin and 1.31 eV for the minority spin, which add in squares. In these sums the two spins have 0.11 and 0.27 states per eV and atom, with root-mean-square velocities of 3.32 and 1.67 × 10⁵ m/s. With one relaxation time, the current's spin polarisation is 23%, in favour of the majority spin.", "The remaining notes are on the crystal's structure and ground state.", "The magnetic order is undecided, since the lowest states are too close to rank with confidence.", "The search for the ground state has two passes, and its times and messages cover both. That descent is used where it ends clearly lower. The competing phases had no such descent, so a magnetic one may have a lower state too, which would raise the crystal against it.", "The filling of the orbitals can lower the symmetry, and so split sites and k-points that would be equivalent. The space group, polarity and names of k-points here are those of the structure with any slight distortion averaged out. To within 0.01 Å, the relaxed atoms themselves have the space group Cmmm."]}, "run_times": {"this_property": ["Our DFT code, r²SCAN single point with band energies, 26 runs (24 atoms, 320 k-points, spin-polarised): from 88 s (bands at 229 k-points) to 6.2 min (bands at 160 k-points) on 16 vCPUs (Intel Xeon), summing to 68 min.", "BoltzTraP2, band interpolation and Boltzmann transport, 5 runs (24 atoms): from 9 s (24 bands, 60 irreducible k-points) to 59 s (25 bands, 2,376 irreducible k-points) on 4 vCPUs, summing to 1.9 min.", "Together these used 18 vCPU-hours."]}}